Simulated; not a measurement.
{"formula": "Fe3PtN", "space_group": "Pm-3m", "property": "optical response and colour of a metal", "method": {"name": "r²SCAN", "program": "dft", "known_error": "In our tests on 21 metals, its reflectance near 633 nm missed the measured one by 4 percentage points in the median, but by 19 to 28 in copper, TiN and AuAl₂, and in an earlier test by 38 in VN."}, "notes": ["The spectrum is that of independent particles, without local fields or spin–orbit coupling. The free electrons' damping isn't calculated, but taken as 0.1 eV. The transitions between bands are smeared by 0.1 eV, and their lifetimes, which would smooth peaks and dips, are left out.", "A reflectance is a flat surface's at normal incidence, and the colour is that of its mirror reflection in daylight. They and ε are means over polarisations. The film is free-standing and has that mean ε, and the sunlight is AM1.5G. The sphere is far smaller than the wavelength, and a value for a range is a mean over photon energy.", "These are the figures of the magnetic order that is given, and can change much with that order. The plasma energy and colour can be far off if the moments are false.", "The lowest plasmon is taken as the first energy at which ε₁ rises through zero with an ε₂ under 2, or under 5 if that zero is sharp. The strongest peak of energy loss can lie far higher. Over 8 eV ε₁ often grazes zero, so the plasmon can be many eV wide, and another zero could have counted. Its energy hasn't been tested against measurement.", "The remaining notes are on the crystal's structure and ground state.", "r²SCAN can give a metal moments that are too large, or that the real one lacks, and can choose the wrong order."], "values": {"unscreened_plasma_energy_of_free_electrons_eV": 3.98, "lowest_plasmon_eV": 9.62, "interband_onset_eV": null, "reflectance_percent": {"450 nm": 51, "550 nm": 48, "633 nm": 50, "650 nm": 51}, "permittivity_at_633_nm": {"ε1": 3.2, "ε2": 19}, "interband_ε2": {"0.5 eV": 49, "0.75 eV": 36, "1 eV": 22, "1.25 eV": 20, "1.5 eV": 22, "2 eV": 18, "3 eV": 16, "5 eV": 11}, "colour_CIELAB": {"L*": 75, "a*": 1, "b*": -2, "C*": 2}, "sunlight_absorbed_by_an_opaque_piece_percent": 46, "daylight_through_a_10_nm_film_percent": 24, "absorption_of_a_small_sphere_in_water_um2_per_um3": {"400 to 700 nm": 13, "700 to 1350 nm": 5.5}, "mean_interband_ε2_from_800_to_2500_nm": 29}, "structure": {"cell": {"a": 3.846}, "sites": [["Fe", "3c", 0, 0.5, 0.5], ["Pt", "1a", 0, 0, 0], ["N", "1b", 0.5, 0.5, 0.5]], "relaxed_in": "r²SCAN", "starting_structure": "a calculated one from the Materials Project"}, "ground_state": {"method": "r²SCAN", "program": "dft", "energy_above_hull_meV_per_atom": 0, "magnetic_order": "ferromagnetic"}, "notes_on_the_results": {"notes": ["The mean ε₁ first rises through zero at 1.04 eV, but with an ε₂ of 24 that is too damped to count as a plasmon. The lowest zero that is sharp, or has little loss, is the plasmon at 9.62 eV.", "The mean ε₂ of the transitions between bands is already over 1 at 0.3 eV, the lowest energy that is looked at, so no onset is given. A clear window, in which it stays under 1 just above the plasmon, is looked for only where the plasmon lies under 5 eV.", "The absorption of a small sphere of it in water has no strong, clear peak between 0.5 and 5 eV, but rises to 47 μm² per μm³ by 5 eV. The sphere's plasmon needs ε₁ near −3.5 and a small ε₂."]}, "run_times": {"this_property": ["r²SCAN single point with independent-particle optics (5 atoms, 1,458 k-points, 40 empty bands, spin-polarised): 4.4 min on 4 vCPUs (AMD EPYC)."]}}